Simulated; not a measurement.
{"material": "amorphous Ge₄₆Te₄₁Se₁₃", "nominal_atomic_percent": {"Ge": 46.0, "Se": 13.0, "Te": 41.0}, "how_its_cells_were_made": "A learned potential (a NEP) cooled 6 melts of about 100 atoms (starting temperature 1200 K) at 0.7 to 6.3 K/ps, under 0.3 GPa, and another, PET-MAD, annealed them. VASP, in r²SCAN+rVV10 without spin, then relaxed each glass's atoms and volume at 0 K. The melts were cooled under a load, which was chosen to bring six trial glasses near their measured densities. So fast a quench leaves more disorder than a real glass has, and the composition may really crystallise or unmix.", "remarks": ["Some of these results are doubtful; see the notes after them."], "cell": "Number 2 of 5. One cell's values scatter about the glass's.", "atoms_in_the_cell": {"Ge": 46, "Se": 13, "Te": 41}, "structure": {"method": "A learned potential's quench, last relaxed in r²SCAN+rVV10 by our DFT code.", "cubic_cell_side_angstrom": 14.404, "positions_angstrom": {"Ge": [[3.86, 4.5, 11.98], [7.45, 11.87, 9.67], [12.28, 9.4, 0.31], [1.56, 10.65, 8.05], [10.27, 10.01, 1.74], [9.09, 6.06, 5.05], [11.19, 0.78, 1.41], [12.32, 3.27, 4.52], [0.45, 12.86, 7.01], [6.96, 8.27, 8.46], [7.03, 0.05, 5.92], [1.04, 1.32, 4.04], [3.03, 0.83, 13.34], [11.71, 2.93, 0.02], [11.61, 12.86, 12.73], [11.59, 11.52, 9.17], [12.58, 10.15, 6.07], [0.68, 4.04, 13.39], [6.4, 7.04, 13.67], [2.8, 8.7, 2.49], [12.01, 5.68, 8.21], [0.58, 9.73, 11.85], [3.94, 3.5, 1.2], [10.36, 9.06, 6.77], [5.57, 0.28, 3.9], [10.01, 13.05, 4.67], [11.27, 3.47, 10.85], [6.01, 6.51, 3.09], [9.17, 13.71, 2.27], [14.32, 10.47, 1.41], [6.01, 13.47, 12.72], [2.43, 3.07, 10.35], [3.3, 11.92, 4.88], [0.14, 5.71, 11.54], [3.2, 1.2, 6.92], [3.03, 5.21, 6.01], [7.36, 0.77, 8.36], [2.74, 8.14, 8.44], [10.55, 0.93, 10.41], [7.83, 3.29, 3.22], [6.73, 8.99, 2.91], [11.93, 6.98, 13.95], [4.41, 9.77, 10.36], [9.13, 3.76, 6.5], [0.75, 9.19, 5.33], [9.61, 6.19, 0.23]], "Se": [[12.39, 6.75, 11.58], [1.59, 9.9, 14.09], [3.72, 12.99, 13.43], [7.84, 12.25, 5.64], [8.76, 1.7, 5.05], [9.57, 14.31, 8.41], [9.04, 8.04, 2.44], [5.68, 10.49, 8.3], [1.98, 0.88, 11.19], [4.05, 2.73, 8.58], [11.21, 11.12, 3.65], [6.63, 4.93, 4.82], [5.96, 13.94, 9.88]], "Te": [[3.68, 9.35, 5.12], [6.69, 5.02, 0.96], [6.39, 10.88, 12.03], [4.74, 6.45, 7.81], [8.7, 7.95, 12.87], [11.75, 6.97, 5.83], [5.19, 8.93, 0.59], [0.39, 4.05, 4.21], [5.13, 2.46, 13.21], [12.51, 0.75, 3.76], [1.66, 1.74, 0.98], [0.99, 6.82, 6.83], [7.57, 3.34, 8.61], [10.43, 4.39, 3.0], [4.16, 13.11, 7.09], [12.18, 12.84, 6.87], [0.06, 8.09, 2.96], [11.67, 3.1, 7.13], [2.07, 7.45, 11.01], [12.92, 13.42, 0.46], [0.25, 4.14, 9.4], [13.54, 9.63, 8.74], [3.91, 2.28, 4.57], [4.57, 12.62, 2.76], [9.61, 3.72, 13.03], [5.87, 6.04, 11.32], [6.98, 0.81, 1.7], [3.39, 6.12, 3.29], [0.6, 1.21, 6.98], [13.12, 2.14, 12.35], [8.5, 11.67, 0.77], [7.88, 8.65, 5.94], [9.44, 5.95, 9.16], [0.78, 12.37, 4.39], [11.47, 10.32, 12.37], [12.77, 13.62, 10.46], [9.91, 8.69, 9.36], [2.9, 5.6, 14.19], [2.35, 11.53, 10.46], [13.36, 5.08, 0.79], [9.36, 14.13, 12.5]]}}, "density": {"method": "The volume that VASP's r²SCAN+rVV10 gave after the learned potential's quench.", "known_error": "It was about 4% under the measured density in 32 chalcogenide glasses and films.", "g_per_cm3": 5.33}, "thermal_conductivity": {"method": "Calculated by the harmonic theory of Allen and Feldman, in r²SCAN+rVV10 without spin, by our plane-wave PAW DFT code. That relaxed the cell's atoms again at its volume, to 0.003 eV/Å, and found its force constants by perturbation theory, at 300 eV and Γ. They were interpolated to 4×4×4 wavevectors. The long-ranged forces of the Born charges are left out in this cell, where the filled and empty levels at that k-point, which may be a defect's, lie within 0.5 eV, and the levels there are smeared by 0.05 eV. A mode's diffusivity sums its couplings to the others by the heat flux, and we gave that sum's delta function a Gaussian's standard deviation of 0.34 meV, which is four spacings of the lower half of the modes. The modes have Bose–Einstein statistics, and the structure is frozen at every temperature. Anharmonicity, the long free paths of sound waves, any electrons' heat and a film's interfaces are left out.", "known_error": "It usually reads low, and it failed its check on changes. For about 35 chalcogenide glasses and films at room temperature, it gave a median of about 0.75 of the measured value, and 0.6 to 1.15 for eight in ten. Most bulk selenides read about 0.7, as did Ge₂Sb₂Te₅, the best-measured film, while one laboratory's films and two Te-rich glasses mostly read high. It followed the changes among bulk Ge–Ga–Se glasses, but among like tellurides it did worse than assuming none. Other temperatures are unchecked, and many such glasses soften or crystallise below 600 K.", "at_300_k_w_per_m_k": 0.165, "along_x_y_and_z_at_300_k_w_per_m_k": [0.171, 0.166, 0.157], "by_temperature_w_per_m_k": {"100 K": 0.153, "150 K": 0.16, "200 K": 0.163, "250 K": 0.164, "300 K": 0.165, "400 K": 0.166, "500 K": 0.166, "600 K": 0.166}}, "notes_on_the_results": {"remarks": ["3 of the 6 melts showed Bragg peaks at first, and ended amorphous only when cooled again, faster.", "1 of the 6 melts ended with crystallites or stacked layers, and is left out."]}, "run_times": ["r²SCAN+rVV10 relaxation, perturbation theory and Allen–Feldman sums in our DFT code (100 atoms): 1,074 s on 16 vCPUs (AMD EPYC)."]}